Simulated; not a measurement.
{"material": "Pm-3m YAg(110) on I4₁md NbAs(001)", "family": "joints between two conductors", "design": {"substrate": "NbAs", "film": "YAg", "fit": 1}, "method": "One abrupt interface between two stoichiometric slabs in vacuum, at 0 K, with the film strained to the substrate. Indices are on the axes of each space group's standard setting. Each crystal was relaxed beforehand in r²SCAN+rVV10 in VASP. The learned potential PET-MAD ranked its faces and endings, and with D3 chose the arrangement, and but for magnetic metals and some other magnets set the film's thinning and inner displacements and each slab's far face, which DFT holds as they are. On earlier builds of our DFT code (PAW, 480 eV, dipole correction), r²SCAN+rVV10 first relaxed up to 6 Å on each side of the interface, and the same atoms of each slab alone, for up to three pairs of endings. The reported pair is the one that then had the highest work of separation less the cost of its two cuts, which is the potential's less what the bare slabs gain in DFT. The (001) of NbAs is cut with its metal outermost. Wherever its bare slab's outer plane isn't yet wholly of As, the method starts that slab again with its outer bilayer slid and turned over, so that each Nb lies over an atom of As in the next bilayer, and each As over one of Nb. The film is then joined to the substrate again. PET-MAD, with D3, tries 48 placings of the two relaxed slabs as rigid bodies, and r²SCAN+rVV10 relaxes the best. That cell ends 0.77 J/m² below the first, so it's reported, and its positions from the learned potential are that placing's. In the reported joined cell, NbAs's outer plane is wholly of As. The other bare slab is the search's own, and may not be its lowest.", "check_against_measurements": {"summary": "The works were compared with published values for 30 pairs. The 6 pairs of solid elements, whose values rest on estimated surface energies, were 0.27 J/m² off (root mean square), but the 24 of a metal on a carbide, nitride or boride, mostly measured as liquid drops and then raised by 28% (the median by which the solid metals' calculated surface energies exceed their liquids' measured surface tensions), were 1.3 J/m² too high on average, and their differences hardly beat predicting none (1.15 against 1.26 J/m²). The work functions of 41 faces, nearly all of elements, were 0.31 eV off, and 0.11 eV too low on average. Works between other compounds, and the distance, are unchecked. About a fifth of the library was added after this comparison: most of its magnets, ordered alloys and semimetals, every crystal of over 24 atoms, and those with Pr, Nd or a noble gas.", "properties": {"work of separation": {"bar": "missed, with an error in a change of 1.18 J/m², against a bar of 0.45 and 1.44 for predicting no change", "least_change_taken_as_resolved": "1.45 J/m²"}, "contact potential": {"bar": "missed, with an error in a change of 0.41 eV, against a bar of 0.30 and 0.82 for predicting no change", "least_change_taken_as_resolved": "0.45 eV"}}}, "warnings": ["Nothing tests how far the two crystals would react in time, or whether this interface could be grown. Other faces, endings or oxygen contents can give very different values."], "caution": "Some of these results are doubtful; see the notes after them.", "substrate": {"formula": "NbAs", "space_group": "I4_1md", "lattice_lengths_A": [3.454, 3.454, 11.718], "face": "(001)", "cells_in_the_ending": 1, "outer_planes_before_relaxing": "Nb, As at 1.0 Å, Nb at 2.9 Å", "on_the_relaxed_bare_face": "each element's outermost atom lies at a depth of 0.0 Å for As and 1.0 Å for Nb", "bare_work_function_eV": 4.47}, "film": {"formula": "YAg", "space_group": "Pm-3m", "lattice_lengths_A": [3.61, 3.61, 3.61], "face": "(110)", "cells_in_the_ending": 1, "outer_planes_before_relaxing": "YAg, YAg at 2.6 Å", "on_the_relaxed_bare_face": "each element's outermost atom lies at a depth of 0.0 Å for Y and 0.2 Å for Ag", "note": "The lattice lengths are the unstrained crystal's, and the bare levels the strained film's.", "bare_work_function_eV": 3.47}, "fit": "2 cells of YAg(110) on 3 of NbAs(001), with [001] along [010], in 35.8 Å² and 44 atoms; the film is strained by +1.5% and −4.3% in the plane and +1.8% along its normal", "values": {"work_of_separation_J_per_m2": 2.16, "shortest_distance_across_A": 2.67, "contact_potential_eV": -1.0}, "standard_errors": {}, "definitions": {"work_of_separation_J_per_m2": "The energy to part the interface into two relaxed slabs, with the film still strained.", "shortest_distance_across_A": "The shortest distance between an atom of the substrate and one of the film.", "contact_potential_eV": "The film's work function less the substrate's, on the bare faces that join."}, "search": ["the learned potential PET-MAD, with D3's dispersion, relaxed 32 placings, and has a work of separation of 3.34 J/m² for the first joined cell, against its own bare slabs", "NbAs ends, before relaxing and in one cell of its face, in Nb, As at 1.0 Å, Nb at 2.9 Å", "YAg ends, before relaxing and in one cell of its face, in YAg, YAg at 2.6 Å"], "other_endings": [], "bonding": "shortest distance across 2.67 Å (Ag–As, the film's atom first); contacts within 1.17 times their covalent radii and 0.7 Å of both atoms' shortest: Ag–As 5.6 per nm² at 2.67 Å, Y–As 16.8 per nm² at 2.85–3.12 Å, Y–Nb 2.8 per nm² at 3.14 Å", "structure": {"cell_A": [[3.454, 0.0, 0.0], [0.0, 10.361, 0.0], [0.0, 0.0, 35.84]], "symbols": "As Nb As Nb As Nb As Nb As Nb As Nb As Nb As Nb As Nb As Nb As Nb As Nb Y Ag Y Ag Y Ag Y Ag Y Ag Y Ag Y Ag Y Ag Y Ag Y Ag", "substrate_atoms": 24, "positions_from_the_learned_potential_A": [[1.72, 1.72, 6.79], [0.0, 10.35, 7.72], [0.0, 1.72, 9.72], [1.73, 10.36, 10.69], [0.0, 10.36, 12.62], [1.73, 1.72, 13.58], [1.73, 5.18, 16.38], [0.0, 10.36, 15.38], [1.72, 5.17, 6.79], [0.0, 3.45, 7.72], [0.0, 5.17, 9.72], [1.73, 3.45, 10.69], [0.0, 3.45, 12.62], [1.73, 5.18, 13.58], [1.73, 1.72, 16.38], [0.0, 6.9, 15.38], [1.72, 8.63, 6.79], [0.0, 6.9, 7.72], [0.0, 8.63, 9.72], [1.73, 6.9, 10.69], [0.0, 6.9, 12.62], [1.73, 8.63, 13.58], [1.73, 8.63, 16.38], [0.0, 3.45, 15.38], [3.45, 5.13, 29.05], [1.72, 2.54, 28.86], [3.45, 2.54, 26.43], [1.72, 5.13, 26.52], [3.45, 5.13, 23.86], [1.72, 2.54, 23.86], [3.45, 2.54, 21.31], [1.72, 5.13, 21.18], [3.45, 5.13, 18.63], [1.72, 2.54, 18.87], [3.45, 10.31, 29.05], [1.72, 7.72, 28.86], [3.45, 7.72, 26.43], [1.72, 10.31, 26.52], [3.45, 10.31, 23.86], [1.72, 7.72, 23.86], [3.45, 7.72, 21.31], [1.72, 10.31, 21.18], [3.45, 10.31, 18.63], [1.72, 7.72, 18.87]], "relaxed_positions_A": [[1.72, 1.72, 6.79], [0.0, 10.35, 7.72], [0.0, 1.72, 9.72], [1.73, 10.36, 10.69], [0.0, 10.35, 12.61], [1.73, 1.73, 13.57], [1.73, 5.17, 16.41], [0.0, 10.36, 15.27], [1.72, 5.17, 6.79], [0.0, 3.45, 7.72], [0.0, 5.17, 9.72], [1.73, 3.45, 10.69], [0.0, 3.46, 12.64], [1.73, 5.17, 13.62], [1.73, 1.65, 16.43], [0.0, 6.95, 15.41], [1.72, 8.63, 6.79], [0.0, 6.9, 7.72], [0.0, 8.63, 9.72], [1.73, 6.9, 10.69], [0.0, 6.89, 12.64], [1.73, 8.62, 13.57], [1.73, 8.7, 16.43], [0.0, 3.39, 15.4], [3.45, 5.14, 29.07], [1.72, 2.55, 28.88], [3.45, 2.55, 26.45], [1.73, 5.14, 26.54], [3.45, 5.14, 23.88], [1.73, 2.55, 23.88], [3.45, 2.53, 21.36], [1.73, 5.14, 21.28], [3.45, 5.15, 18.68], [1.73, 2.55, 18.95], [3.45, 10.32, 29.07], [1.72, 7.73, 28.88], [3.45, 7.73, 26.45], [1.73, 10.32, 26.54], [3.45, 10.32, 23.88], [1.73, 7.73, 23.88], [3.45, 7.75, 21.35], [1.73, 10.32, 21.1], [3.45, 10.33, 18.42], [1.73, 7.75, 18.93]], "largest_force_eV_per_A": 0.057}, "notes_on_the_results": {"warnings": ["The joined cell has rearranged, moving an atom of Nb in NbAs by 2.1 Å, and another search could end elsewhere.", "Alone, the slab of NbAs has rearranged, moving an atom of Nb by 2.1 Å, much as in the joined cell. Its bare levels are that slab's, and the work is measured against it.", "The new slab is one more start, and not a search of the face's reconstructions, and the second joined cell is one more placing. A lower joined cell would have a higher work, and could have another line-up and dipole. The comparison with measurements had each search's own bare slabs and joined cell, so it doesn't test a work that is found this way."]}, "run_times": ["structure search with the learned potential PET-MAD and D3 (44 atoms): 82 s on 16 vCPUs (Intel Xeon).", "r²SCAN+rVV10 relaxation of a slab in our DFT code, 3 runs (20 to 44 atoms): 54 to 134 s each on 16 vCPUs (Intel Xeon).", "r²SCAN+rVV10 single point of a slab in our DFT code, 3 runs (20 to 44 atoms): 17 to 71 s each on 16 vCPUs (Intel Xeon).", "r²SCAN+rVV10 single point of a slab in our DFT code, 5 runs (20 to 44 atoms): 23 to 133 s each on 8 vCPUs (AMD EPYC, Intel Xeon).", "r²SCAN+rVV10 relaxation of a slab in our DFT code, 2 runs (24 to 44 atoms): 49 to 278 s each on 8 vCPUs (AMD EPYC, Intel Xeon).", "search of a film's placings with the learned potential PET-MAD and D3 (44 atoms): 34 s on 16 vCPUs (Intel Xeon)."]}